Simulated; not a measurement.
{"formula": "Ba2SrRhO6", "space_group": "C2/m", "property": "surface energy and band edges", "of": {"face": "(1 0 0)", "terminations": ["2 O, with SrRh at 0.29 Å beneath it as cut", "O, with 2 Ba at 0.25 Å beneath it as cut"]}, "method": {"name": "r²SCAN on a slab, with HSE06 for the band edges that are marked so", "program": "dft", "known_error": "We haven't tested such a face's values against measurement."}, "notes": ["The slab was started in the crystal's magnetic order, and no other was tried at the face.", "The moments are sizes, for each element's outermost atoms, however deep those lie. Each is within a sphere whose radius is about 0.4 of its atom's shortest bond, so a change in that bond at the face changes the value by that alone.", "The cut breaks 21.9 Ba–O (2.78 to 3.32 Å), 2.7 Rh–O (1.92 Å) and 2.7 Sr–O (2.40 Å) bonds per nm², for the two new faces together.", "The slab's two sides differ, so its energy and stress are their means, and any pair of numbers is in the order of the terminations.", "The slab's atoms weren't shaken in DFT, so any distortion that orders the orbitals at the face may have been missed. In our tests with a U on six faces whose ions have a choice of orbitals, shaking lowered two surface energies, by 12 and 23%.", "The slab is bare and stoichiometric. A learned potential (PET-OMat) chose its cut and starting positions, from which r²SCAN relaxed it, with its middle held. A reconstruction may have been missed.", "The remaining notes are on the crystal's structure and ground state.", "r²SCAN can choose the wrong magnetic order, or give one to a crystal that really has none."], "caution": "The crystal's structure or ground state is in some doubt; see the notes after the results.", "structure": {"cell": {"a": 10.387, "b": 5.984, "c": 6.109, "beta": 125.04}, "sites": [["Ba", "4i", 0.2468, 0, 0.7417], ["Sr", "2a", 0, 0, 0], ["Rh", "2d", 0, 0.5, 0.5], ["O", "4i", 0.2793, 0, 0.2175], ["O", "8j", 0.0343, 0.2732, 0.3149]], "relaxed_in": "r²SCAN", "starting_structure": "a calculated one from the Alexandria database", "slab": {"atoms": 120, "thickness_A": 25.5, "surface_cell": {"a": 8.55, "b": 8.55, "gamma": 88.8}}}, "values": {"mean_surface_energy_J_per_m2": 0.85, "ionisation_energy_eV": null, "electron_affinity_eV": null, "mean_tensile_surface_stress_averaged_over_directions_N_per_m": 0.8, "outer_atoms_move_out_from_slab_middle_A": [{"O": -0.23}, {"O": -0.03}], "moment_within_spheres_of_topmost_atoms_μB": [{"Rh": 1.08}, {"Rh": 1.26}], "their_moment_within_spheres_in_the_crystal_μB": [{"Rh": 1.28}, {"Rh": 1.28}]}, "ground_state": {"method": "r²SCAN", "program": "dft", "energy_above_hull_meV_per_atom": 0, "magnetic_order": "antiferromagnetic"}, "notes_on_the_results": {"notes": ["Once relaxed, the slab seems to have an electric field inside, which tilts its levels from one face to the other. So its levels are unreliable, and aren't given as values.", "The remaining notes are on the crystal's structure and ground state.", "The crystal's relaxation began in space group P2_1/c with 20 atoms in the primitive cell, and ended within 0.03 Å of the higher symmetry of space group C2/m.", "In its magnetic order, a distortion shifts atoms by up to 0.01 Å, which is averaged out in the structure that is given.", "Without a U, the gap in r²SCAN of a compound with moments on an open d shell can be several times too narrow.", "The ground state leaves out spin–orbit coupling, which is strong on Rh, and can change or remove the moments, and with them the order and any gap."]}, "run_times": {"this_property": ["The learned potential PET-OMat, first guess at the structure, which DFT may not use (40 atoms): 13 s on 4 vCPUs (AMD EPYC).", "The learned potential PET-OMat, screening and relaxations of candidate slabs, 5 runs: from 12 s (at most 96 atoms) to 14 min (at most 200 atoms, 6 faces) on 16 vCPUs, summing to 24 min.", "r²SCAN single point, 15 runs (spin-polarised): from 41 s (40 atoms, 4×4×4 k-mesh) to 9.2 min (120 atoms, 16 k-points, cell with vacuum) on 16 vCPUs, summing to 56 min.", "r²SCAN single point (120 atoms, 49 k-points, spin-polarised, cell with vacuum): 13 min on 32 vCPUs (Intel Xeon).", "r²SCAN relaxation in a fixed cell, 6 runs (spin-polarised, cell with vacuum): from 3.1 min (80 atoms, 9 k-points, 6 steps) to 9.0 min (120 atoms, 9 k-points, 9 steps) on 16 vCPUs, summing to 30 min.", "r²SCAN single point with band energies, 5 runs (spin-polarised): from 13 s (20 atoms, 64 k-points, bands at 1 k-point) to 11 min (160 atoms, 9 k-points, bands at 14 k-points, cell with vacuum) on 16 vCPUs, summing to 28 min.", "HSE06 single point with band energies (20 atoms, 24 k-points, bands at 7 k-points, spin-polarised): 42 s on 16 vCPUs (AMD EPYC).", "HSE06 single point, 3 runs (4 k-points, spin-polarised, cell with vacuum): from 4.7 min (80 atoms) to 20 min (120 atoms) on 16 vCPUs (AMD EPYC), summing to 30 min.", "Together these used 52 vCPU-hours.", "These runs were for 3 cuts of its faces together."]}}